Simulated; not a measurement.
{"formula": "Cu3Cr8GeS16", "space_group": "R3m", "property": "magnetic moments under pressure", "method": {"name": "r²SCAN, from cells of slightly less and more volume with the shape and atoms relaxed, at 0 K", "program": "dft", "known_error": "In our tests of r²SCAN on three strongly magnetic metals, the net moment's fall with pressure was within 12% of the measured one in two of them, but three times too small in YFe₂, and in 29 crystals whose d ln m/d ln V was 1 or more, another meta-GGA found no magnetic order in half, and typically differed by a factor of two in the rest."}, "notes": ["The remaining notes are on the crystal's structure and ground state.", "Without a U, r²SCAN can turn an insulating sulfide or selenide with moments into a metal, as r²SCAN did GaV₄S₈ in our tests, though most such metals had no gap in HSE06 either.", "r²SCAN can give a metal moments that are too large, or that the real one lacks, and can choose the wrong order."], "caution": "The crystal's structure or ground state is in some doubt; see the notes after the results.", "structure": {"cell": {"a": 7.016, "c": 34.208}, "sites": [["Cu", "3a", 0, 0, 0], ["Cu", "3a", 0, 0, 0.1247], ["Cu", "3a", 0, 0, 0.5003], ["Cr", "3a", 0, 0, 0.3154], ["Cr", "3a", 0, 0, 0.8107], ["Cr", "9b", 0.1617, 0.8383, 0.8935], ["Cr", "9b", 0.1632, 0.8368, 0.3967], ["Ge", "3a", 0, 0, 0.6251], ["S", "3a", 0, 0, 0.1918], ["S", "3a", 0, 0, 0.4341], ["S", "3a", 0, 0, 0.6912], ["S", "3a", 0, 0, 0.9329], ["S", "9b", 0.1574, 0.8426, 0.2692], ["S", "9b", 0.1571, 0.8429, 0.7688], ["S", "9b", 0.1771, 0.8229, 0.0223], ["S", "9b", 0.1775, 0.8225, 0.5209]], "relaxed_in": "r²SCAN", "starting_structure": "a guess, made by putting other elements into another crystal's structure, and relaxing or resizing it with learned potentials"}, "values": {"log_moment_slope_with_log_volume": 0.5, "hydrostatic_bulk_modulus_GPa": 94.9}, "ground_state": {"method": "r²SCAN", "program": "dft", "energy_above_hull_meV_per_atom": 0, "magnetic_order": "antiferromagnetic", "kind_of_order_is_decided_in_this_method": false}, "notes_on_the_results": {"notes": ["With 2% less and more volume (steps of 0.02 in ln V), and the shape and atoms relaxed, in the same magnetic order, the pressure changes by +1.99 and −1.81 GPa, which is a bulk modulus of 94.9 GPa. Each 1% of volume changes a by 0.32% and c by 0.36%.", "The integral of the spin density's size, which is 0.97 μB per atom, changes by −1.00% when squeezed and by +1.00% when stretched, so d ln m/d ln V is 0.50.", "The remaining notes are on the crystal's structure and ground state.", "The magnetic order is undecided, since the lowest states are too close to rank with confidence."]}, "run_times": {"this_property": ["r²SCAN relaxation in a fixed cell, 5 runs (56 atoms, 98 k-points, spin-polarised): from 95 s (3 steps) to 2.7 min (5 steps) on 16 vCPUs (AMD EPYC), summing to 10 min."]}}